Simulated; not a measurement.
{"formula": "PbS", "space_group": "Cmcm", "property": "band gap", "method": {"name": "HSE06, without phonons or spin–orbit coupling, but for the values that name the coupling", "program": "dft", "known_error": "In our tests on 56 compounds of Tl, Pb or Bi, HSE06 without spin–orbit coupling missed the measured gap by 0.5 eV on average, and was usually too wide."}, "notes": ["HSE06's band edges were sought on its k-mesh, at points where the ground state's bands lie at or near their edges, and where its own levels pointed to a narrower gap. So a place that symmetry doesn't fix is usually taken from those bands, and is only rough.", "The change that spin–orbit coupling makes to the gap is from HSE06 made self-consistent with it.", "In our tests on 16 gaps under 4 eV, HSE06 with the coupling was 0.2 eV narrower than measured on average, and it can be 1 eV narrower in an ionic crystal.", "Coordinates of k are in the reciprocal axes of the conventional cell."], "values": {"band_gap_eV": 1.61, "gap_type": "indirect", "valence_top_at": "near k = (0, 1, 0.37)", "conduction_bottom_at": "zone-boundary point k = (0, 1, 0)", "least_direct_gap_eV": 1.68, "least_direct_gap_at": "near k = (0, 1, 0.37)", "band_gap_with_spin_orbit_eV": 1.29, "gap_type_with_spin_orbit": "direct, or nearly so", "least_direct_gap_with_spin_orbit_eV": 1.29}, "measured": ["Measured on PbS (Fm-3m): band gap 0.41 eV (powder, diffuse reflectance).", "Measured on PbS (Fm-3m): band gap 0.4 eV (298 K).", "Measured on PbS (rocksalt, Fm-3m): smallest direct gap 0.41 eV (300 K, direct).", "Measured on PbS (rocksalt, Fm-3m): smallest direct gap 0.41 eV (300 K)."], "structure": {"cell": {"a": 4.13, "b": 11.734, "c": 4.258}, "sites": [["Pb", "4c", 0, 0.1276, 0.25], ["S", "4c", 0, 0.3562, 0.25]], "relaxed_in": "r²SCAN+rVV10", "starting_structure": "a calculated one from the Materials Project"}, "ground_state": {"method": "r²SCAN+rVV10", "program": "dft", "energy_above_hull_meV_per_atom": 19, "band_gap_eV": 1.33, "band_gap_with_spin_orbit_eV": 1.05, "magnetic_order": "none"}, "notes_on_the_results": {"notes": ["The remaining notes are on the crystal's structure and ground state.", "The crystal lies 19 meV per atom above another structure of this formula, a measured one (COD 9013402) in space group Fm-3m."]}, "run_times": {"this_property": ["HSE06 single point with band energies, 2 runs (4 atoms): 10 s (36 k-points, bands at 2 k-points) and 98 s (300 k-points, bands at 9 k-points) on 16 vCPUs (Intel Xeon).", "HSE06+SOC single point with band energies (4 atoms, 36 k-points, bands at 2 k-points): 36 s on 16 vCPUs (AMD EPYC).", "Together these used 38 vCPU-minutes."]}}